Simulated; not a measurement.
{"formula": "Fe6AlB2", "space_group": "Immm", "property": "magnetocrystalline anisotropy and orbital moments", "method": {"name": "r²SCAN with spin–orbit coupling, in the projected form, by second variation, summed by tetrahedra, without the spins' canting", "program": "dft", "known_error": "On 20 ferromagnetic metals in our tests, given their measured structures and orders, it had the measured easy direction for 16 and the anisotropy constant within a factor of two for 10, but another order can reverse its sign. r²SCAN has no unique form for spins that can tilt. On 60 random magnets with small cells, in the DFT code but with smearing, older PAW data and coarser k-meshes, the spin–orbit part in its multicollinear form, which we trust less, differed from the projected form's by a median of 21%, and had the other sign for 6."}, "notes": ["The anisotropy field is 2K/M, the magnetic hardness is √(K/μ₀M²), and the bound on the energy product is for a coercivity as large as that field.", "The anisotropy is for 0 K, and includes the dipolar energy. We haven't tested the orbital moments against measurements.", "An element's sites are numbered as they come in the structure.", "The remaining notes are on the crystal's structure and ground state.", "r²SCAN puts the magnetic metals Cr, Fe and Co too low in energy beside many of their compounds, so one that has been made can seem unstable, most of all where that element is among its competing phases.", "r²SCAN can give a metal moments that are too large, or that the real one lacks, and can choose the wrong order."], "values": {"anisotropy_constant_MJ_per_m3": 0.37, "anisotropy_energy_meV_per_magnetic_atom": 0.036, "easy_axis": "c", "hard_axis": "a", "direction_is_clear_of_the_k_point_error": true, "anisotropy_field_T": 0.52, "magnetic_hardness_parameter": 0.38, "bound_on_the_energy_product_kJ_per_m3": 522, "spin_magnetisation_T": 1.78, "orbital_moments_μB": {"spins along c": {"Fe1": 0.054, "Fe2": 0.063, "Fe3": 0.057, "Al1": -0.002, "Al2": 0.0, "B1": -0.001, "B2": -0.003}, "spins along b": {"Fe1": 0.058, "Fe2": 0.053, "Fe3": 0.059, "Al1": -0.002, "Al2": -0.002, "B1": -0.003, "B2": -0.002}}}, "structure": {"cell": {"a": 6.709, "b": 7.091, "c": 7.815}, "sites": [["Fe", "8l", 0, 0.2197, 0.2476], ["Fe", "8m", 0.2996, 0, 0.3184], ["Fe", "8n", 0.2916, 0.2004, 0], ["Al", "2a", 0, 0, 0], ["Al", "2c", 0.5, 0.5, 0], ["B", "4g", 0, 0.36, 0], ["B", "4j", 0.5, 0, 0.1109]], "relaxed_in": "r²SCAN", "starting_structure": "a calculated one from the Alexandria database"}, "ground_state": {"method": "r²SCAN", "program": "dft", "energy_above_hull_meV_per_atom": 89, "magnetic_order": "ferromagnetic"}, "notes_on_the_results": {"notes": ["Spin–orbit coupling is added to the collinear state by second variation. In r²SCAN the spin moments within atomic spheres are Fe1 2.60, Fe2 2.44, Fe3 2.36, Al1 −0.10, Al2 −0.14, B1 −0.15, B2 −0.10 μB.", "The easiest direction is c. Spins along b cost 0.0358 meV per magnetic atom more, and along a, the hardest, 0.1011. The barrier between the first two is K = 0.370 MJ/m³, to within about 0.016 from the k-points and how they are summed.", "In meV per magnetic atom, the energy along b less that along c is made of +0.041 from spin–orbit coupling in second variation with smearing, +0.001 from removing the smearing and −0.006 from the dipolar fields between the atoms (without a sample's shape). Half the change in each element's spin–orbit energy is Fe +0.040, Al +0.000, B +0.000. That splits what two elements cause together equally between them, and would add up to the first part if second order were exact.", "Orbital moments are means over a site's atoms, projected on orthogonalised (Löwdin) atomic orbitals, in second variation, and positive where parallel to the atom's spin.", "The dipolar part is summed over the spin density of the run without spin–orbit coupling. It leaves out each atom's field on itself, taking an atom to be all the points that lie nearest to it.", "In its projected form, r²SCAN sees the spin density only along the direction that is being tested, so a tilt of the spins away from that direction has no exchange field. Symmetry lets the spins cant when they lie along some of these directions. The projected form leaves out the energy of that canting, which can exceed the whole anisotropy, and reverse its sign.", "The finest k-mesh has 1,728 points. The directions' energies are summed on it by tetrahedra, which have no smearing but converge more slowly with the k-mesh. The density, the spin and orbital moments and the elements' shares have a Gaussian smearing of 0.1 eV. The PAW data and the cutoff, of 561 eV, are the defaults of the DFT code."]}, "run_times": {"this_property": ["r²SCAN single point (18 atoms, 6×6×6 k-mesh, spin-polarised): 24 s on 8 vCPUs (Intel Xeon).", "NumPy and SciPy, dipolar sum over the spin density: 6 s on 8 vCPUs (Intel Xeon).", "r²SCAN single point with force-theorem magnetic anisotropy, continued from the converged state (18 atoms, 6×6×6 k-mesh, 12×12×12 k-mesh for the non-self-consistent bands, spin-polarised): 4.8 min on 8 vCPUs (Intel Xeon).", "Together these used 42 vCPU-minutes."]}}